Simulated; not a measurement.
{"formula": "Y10Ga3Sb3", "space_group": "P-62m", "property": "a calculation that gave no result", "of": {"calculation": "magnetocrystalline anisotropy", "settings": {"functional": "r2SCAN", "self-consistent": false}}, "method": {"name": "magnetocrystalline anisotropy, for the crystal as relaxed in r²SCAN", "program": "dft"}, "caution": "The crystal's structure or ground state is in some doubt; see the notes after the results.", "structure": {"cell": {"a": 8.756, "c": 6.529}, "sites": [["Y", "3f", 0.2408, 0, 0], ["Y", "3g", 0.7604, 0, 0.5], ["Y", "4h", "1/3", "2/3", 0.2399], ["Ga", "3f", 0.6069, 0, 0], ["Sb", "3g", 0.3967, 0, 0.5]], "relaxed_in": "r²SCAN", "starting_structure": "a calculated one from the Alexandria database"}, "ground_state": {"method": "r²SCAN", "program": "dft", "energy_above_hull_meV_per_atom": 2, "magnetic_order": "ferromagnetic", "kind_of_order_is_decided_in_this_method": false}, "notes_on_the_results": {"notes": ["The anisotropy is not settled, since the spins' response to spin–orbit coupling could not be solved.", "The remaining notes are on the crystal's structure and ground state.", "The magnetic order is undecided, since the lowest states are too close to rank with confidence. DFT often gives a metal weak moments that the real one lacks, so this one's may not be real."]}, "run_times": {"this_calculation": ["r²SCAN single point with force-theorem magnetic anisotropy, stopped by an error (16 atoms, 150 k-points, spin-polarised): 2.6 min on 16 vCPUs (AMD EPYC)."]}}